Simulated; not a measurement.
{"formula": "C6H12N2O8", "space_group": "P2_1/c", "property": "spin–orbit splittings at the band edges", "method": {"name": "r²SCAN with spin–orbit coupling", "program": "dft", "known_error": "In our tests on 11 semiconductors with no atom heavier than tellurium, r²SCAN's split-off energies were typically 5% under the measured ones (in Carrier and Wei, arXiv:cond-mat/0403409), while its gaps are usually too narrow, and its spin splittings have had only one test against measurement (Sakano et al., arXiv:1205.3005)."}, "notes": ["The bands, and so the gap, were made self-consistent with spin–orbit coupling, with no atom moved.", "The crystal has an inversion, which with time reversal keeps every level twofold, so no band's spins are split.", "Coordinates of k are in the reciprocal axes of the conventional cell.", "The remaining notes are on the crystal's structure and ground state.", "In a crystal of molecules, the gap in r²SCAN+rVV10 was typically 35 to 45% narrower than by G₀W₀ in our tests."], "structure": {"cell": {"a": 4.835, "b": 9.661, "c": 11.328, "beta": 108.46}, "sites": [["C", "4e", 0.0099, 0.0983, 0.2036], ["C", "4e", 0.2541, 0.1716, 0.1737], ["C", "4e", 0.3983, 0.5415, 0.0282], ["H", "4e", 0.0017, 0.7471, 0.4955], ["H", "4e", 0.1307, 0.5521, 0.1515], ["H", "4e", 0.1745, 0.1004, 0.9909], ["H", "4e", 0.296, 0.2282, 0.7196], ["H", "4e", 0.3596, 0.25, 0.5246], ["H", "4e", 0.4493, 0.1079, 0.2084], ["O", "4e", 0.0238, 0.1151, 0.3191], ["O", "4e", 0.1751, 0.5294, 0.3733], ["O", "4e", 0.3071, 0.0243, 0.605], ["O", "4e", 0.3396, 0.6642, 0.9953], ["N", "4e", 0.1911, 0.1921, 0.039]], "relaxed_in": "r²SCAN+rVV10", "starting_structure": "a measured one from the Crystallography Open Database"}, "values": {"r²SCAN_gap_without_the_coupling_eV": 4.25, "r²SCAN_gap_with_the_coupling_eV": 4.25, "valence_top_at": "near k = (0.17, 0.04, 0.33)", "conduction_bottom_at": "zone-boundary point k = (0.5, 0, 0)", "valence_spin_splitting_meV": 0, "valence_spin_splitting_coefficient_α_eV_Å": 0, "conduction_spin_splitting_meV": 0, "conduction_spin_splitting_coefficient_α_eV_Å": 0}, "ground_state": {"method": "r²SCAN+rVV10", "program": "dft", "energy_above_hull_meV_per_atom": 108, "magnetic_order": "none"}, "notes_on_the_results": {"notes": ["Without the coupling, neither edge is a threefold level that lies clear of the other bands, so no split-off energy is given.", "The remaining notes are on the crystal's structure and ground state.", "Its volume ends 5% smaller than in the measured structure from which it began. The calculation leaves out thermal and zero-point expansion."]}, "run_times": {"this_property": ["r²SCAN single point, 2 runs (56 atoms): 7 s (20 k-points) and 8 s (84 k-points) on 16 vCPUs.", "r²SCAN single point with band energies, 3 runs (56 atoms, 20 k-points): from 16 s (bands at 10 k-points) to 29 s (bands at 76 k-points) on 16 vCPUs (Intel Xeon), summing to 70 s.", "r²SCAN+SOC single point with band energies (56 atoms, 20 k-points, with a search for the band edges over many further k-points): 32 s on 16 vCPUs (AMD EPYC).", "Together these used 31 vCPU-minutes."]}}